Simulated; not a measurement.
{"property": "local vibrational modes of a defect", "host": "hafnon, HfSiO₄", "formula": "HfSiO4", "defect": "Si on a site of Hf paired with a vacancy of Hf", "symbol": "Si_Hf–v_Hf", "charge": "0", "space_group_of_the_host": "I4_1/amd", "series": ["Local modes of Si on a site of Hf paired with another defect, in hafnon, HfSiO₄", "Local modes of Si_Hf–v_Hf in hafnon, HfSiO₄, by charge", "Local modes of Si_Hf–v_Hf(0) across hosts"], "method": "Every value is calculated by DFT, and not measured, in the plane-wave PAW program VASP 6.6.1, and is in the meta-GGA r²SCAN unless it's under another method's name. The cell has 96 sites, on the lattice of r²SCAN in our DFT code, with one mean-value k-point, a cutoff of 500 eV and the PAW files Hf_sv_GW, O_GW_new and Si. Each run began with a rough one in PBEsol. The form and spin that it starts from were the lowest at this charge in HSE06, in a search of many sites, shapes and spins in our DFT code, on an earlier build, in which this charge is stable for some Fermi levels. That leaves out states whose carrier spreads into the host's bands. Such a search misses a lower form in about 4% of cases. r²SCAN relaxed that start, and moved each light atom (Si#1 and O#2) by ±0.02 Å along three axes. The other force constants began as the perfect supercell's in r²SCAN, with guessed springs for new bonds. Those that a local mode needs were then calculated, by further moves along it, until at least 95% of it lay along calculated moves. That analysis is by our own code. To compare methods, the screened hybrid HSE06 and the GGAs PBEsol and RPBE were each set to relax the defect in that cell, and to move it there along the highest of those modes, up to three (only the highest of a degenerate set), allowing for a small change in their shape. All keep that one lattice. Each method's own would change its values. There is no dispersion term, spin–orbit coupling, temperature or zero-point expansion of the lattice.", "lab_check": "For modes of heavier atoms, r²SCAN passed a check against 45 measured lines in semiconductors, with none in an oxide. It found no mode for one. Its harmonic values of the rest were 2.0% off on average and 9% at worst, and its changes between defects in one host were 8% off, with the right sign in 269 of the 270 that were over 3%. HSE06 was about 2% off, and PBEsol and RPBE 3 to 4% too low. Over both H and heavier atoms, 45 isotope shifts were 4.6% off. Most of the measured lines were read in abstracts, reviews and tables, and no mode in a gap of the host's bands was among them.", "known_error": "In 95 defects in oxides, nitrides and other crystals with wide gaps, a cell of about twice this size changed local modes by 0.5% on average and 2.6% at most, but for one that relaxed otherwise. A 2×2×2 k-mesh changed those of about 120 defects by 0.2% on average and 3% at most. Harder PAW files at 950 eV changed 115 defects' modes by 0.5% on average and 7% at most. Moving every atom changed three defects' by at most 0.2%. A mode near a band's edge can count as local in one cell and not in another, and one can be missed if it's weakly localised, above all in a gap, or if it lies mostly on a displaced neighbour. Under 1,000 cm⁻¹ HSE06's values, which come from its forces, are now and then rough. ", "definitions": "A local mode here lies outside the perfect crystal's phonon bands (over 1% above their top, or in a gap and 2.5% clear of them), and has at least 30% of its kinetic energy on the light atoms and their neighbours. The defect's other atoms may have modes of their own, which are given apart, and only where they were calculated and lie over 2% above the bands. The point group is that of the atoms within about 3 Å of the defect, to 0.05 Å. Modes that it makes degenerate are given as one, at their mean, since the cell's shape and its k-points can split them, and can lower the point group too. Wavenumbers are harmonic unless they're called anharmonic, and are for each element's commonest isotope. Whether a mode shows in infrared absorption or Raman scattering isn't calculated. A light atom's force constants and own wavenumbers are with every other atom held, along its three principal axes, and aren't lines of a spectrum. Its quartiles are those of the wavenumbers among which its kinetic energy along that axis is shared once all atoms move. Inside the host's bands these are rough, since they rest mostly on the perfect crystal's force constants, and are no sharp lines. A small v is a vacancy.", "notes": ["In r²SCAN an empty level lies only 0.08 eV above a filled one of the same spin, which can soften its modes too much.", "PBEsol has no value for a mode that may mix strongly with others in that method, or that it found unstable.", "RPBE has no values, as its electrons didn't keep one state with a gap."], "structure_in_r²SCAN": {"shape": "One Si lies between the sites, with 4 O at 1.59 to 1.68 Å. An 8-fold site of Hf is empty, 2.11 Å from the Si. An 8-fold site of Hf is empty, 2.03 Å from the Si. The two empty sites are 3.61 Å apart. Of the host's other atoms, these have drawn together: O–O from 2.83 to 1.49 Å.", "point_group": "C1", "atoms_Å": {"Si#1": "0.000 0.000 0.000", "O#2": "2.521 2.044 0.251", "O#3": "1.579 2.728 1.180", "O#4": "0.876 -0.313 -1.294", "O#5": "0.859 0.254 1.329", "O#6": "-1.035 -1.275 0.237", "O#7": "-0.986 1.340 -0.197", "Si#8": "4.089 1.782 0.867", "Si#9": "0.998 -1.624 -2.261", "Si#10": "-2.310 1.641 0.770", "Si#11": "-2.328 -1.552 -0.772", "Si#12": "1.089 1.526 2.284", "O#13": "2.298 -1.696 2.850", "O#14": "3.118 -1.493 0.340", "O#15": "1.008 -3.731 1.155"}, "largest_force_left_eV/Å": 0.006}, "electrons_in_r²SCAN": {"net_spin_μB": 2, "moments_in_the_atoms'_spheres_μB": {"O#13": 0.33, "O#14": 0.34, "O#15": 0.35}, "least_gap_within_one_spin_at_the_k_point_eV": 0.08, "energies_of_other_net_spins_above_it_unrelaxed_eV": {"0 μB, with every electron paired (opposed spins weren't tried, and may lie lower)": 0.35, "4 μB": 3.35}}, "top_of_the_host's_phonon_bands_in_r²SCAN": "1117 cm⁻¹, from the force constants of a perfect cell of 180 sites. Those lack the long-range field of the longest longitudinal optical waves, which may lie higher, or in a gap. Without that field a gap among the optical bands can also close, and a mode in it then isn't listed.", "local_modes": [{"r²SCAN_wavenumber_cm⁻¹": 1135, "degeneracy": 1, "lies": "2% above the host's phonon bands, but so near them that the longest longitudinal optical waves, which the cell lacks, may reach it", "motion": "It's mostly a motion of other atoms, with under a tenth of its kinetic energy on Si#1 and O#2.", "shares_of_its_kinetic_energy": {"O#5": 0.55, "Si#12": 0.15, "Si#1": 0.05, "O#4": 0.04, "Si#9": 0.02}, "moves_for_a_longest_of_1": {"Si#1": "-0.15 -0.04 -0.17", "O#4": "0.07 -0.15 -0.22", "O#5": "0.36 0.53 0.76", "O#6": "-0.13 -0.07 -0.05", "O#7": "-0.10 0.06 0.03", "Si#8": "0.01 -0.02 -0.05", "Si#9": "-0.02 0.13 0.05", "Si#10": "0.04 -0.04 -0.08", "Si#11": "0.05 0.09 0.10", "Si#12": "-0.09 -0.23 -0.30"}, "changes_of_bonds_with_those_moves": {"Si#1–O#4": 0.18, "Si#1–O#5": 1.14}, "isotopes_in_r²SCAN": [{"change": "³⁰Si in place of ²⁸Si at Si#1", "wavenumber_cm⁻¹": 1133, "shift_cm⁻¹": -1.8}, {"change": "¹⁸O in place of ¹⁶O at O#5", "no_value": "It then mixes with other modes, or no longer counts as local."}], "by_method_cm⁻¹": {"r²SCAN": 1135, "HSE06": 1150, "PBEsol": 1112}, "methods'_range_as_%_of_their_mean": 3.3}, {"r²SCAN_wavenumber_cm⁻¹": 800, "degeneracy": 1, "lies": "in the gap between the host's phonon bands, from 681 to 877 cm⁻¹", "shares_of_its_kinetic_energy": {"Si#12": 0.23, "Si#1": 0.18, "O#3": 0.14, "O#5": 0.08, "Si#9": 0.06, "O#4": 0.05, "O#15": 0.03, "O#2": 0.03}, "moves_for_a_longest_of_1": {"Si#1": "-0.20 0.06 -0.83", "O#2": "-0.36 0.21 0.06", "O#3": "-0.01 -0.91 0.41", "O#4": "-0.10 -0.57 -0.10", "O#5": "0.28 -0.70 0.12", "O#6": "-0.24 -0.21 0.10", "O#7": "0.15 -0.24 0.18", "Si#8": "0.11 -0.01 0.00", "Si#9": "0.02 0.40 0.29", "Si#10": "-0.02 0.00 -0.07", "Si#11": "0.11 0.01 -0.01", "Si#12": "0.08 0.96 0.03", "O#13": "0.00 0.03 -0.05", "O#14": "-0.22 0.00 0.27", "O#15": "-0.02 -0.26 0.35"}, "changes_of_bonds_with_those_moves": {"Si#1–O#4": -0.41, "Si#1–O#5": 0.92, "Si#1–O#6": 0.37, "Si#1–O#7": -0.56, "O#2–O#3": -0.52, "O#2–Si#8": 0.45}, "isotopes_in_r²SCAN": [{"change": "³⁰Si in place of ²⁸Si at Si#1", "wavenumber_cm⁻¹": 795, "shift_cm⁻¹": -4.6}, {"change": "¹⁸O in place of ¹⁶O at O#2", "wavenumber_cm⁻¹": 798, "shift_cm⁻¹": -1.6}], "by_method_cm⁻¹": {"r²SCAN": 800, "HSE06": 802}, "methods'_range_as_%_of_their_mean": 0.2}, {"r²SCAN_wavenumber_cm⁻¹": 774, "degeneracy": 1, "lies": "in the gap between the host's phonon bands, from 681 to 877 cm⁻¹", "shares_of_its_kinetic_energy": {"O#3": 0.29, "Si#1": 0.13, "Si#9": 0.11, "Si#12": 0.1, "O#4": 0.1, "O#2": 0.04, "O#6": 0.03, "Si#11": 0.02}, "moves_for_a_longest_of_1": {"Si#1": "-0.27 -0.07 0.43", "O#2": "-0.31 0.12 -0.09", "O#3": "-0.12 -0.81 0.58", "O#4": "0.26 0.52 -0.02", "O#5": "0.04 0.17 -0.05", "O#6": "-0.08 0.15 -0.28", "O#7": "-0.21 0.12 0.03", "Si#8": "0.14 -0.02 0.05", "Si#9": "-0.01 -0.38 -0.27", "Si#10": "0.13 -0.01 -0.05", "Si#11": "0.15 0.00 0.15", "Si#12": "0.00 0.28 -0.35", "O#14": "-0.13 0.02 0.14"}, "changes_of_bonds_with_those_moves": {"Si#1–O#4": 0.54, "Si#1–O#5": -0.19, "Si#1–O#6": -0.39, "Si#1–O#7": 0.17, "O#2–O#3": -0.13, "O#2–Si#8": 0.49}, "isotopes_in_r²SCAN": [{"change": "³⁰Si in place of ²⁸Si at Si#1", "wavenumber_cm⁻¹": 771, "shift_cm⁻¹": -3.8}, {"change": "¹⁸O in place of ¹⁶O at O#2", "wavenumber_cm⁻¹": 773, "shift_cm⁻¹": -1.7}, {"change": "¹⁸O in place of ¹⁶O at O#3", "wavenumber_cm⁻¹": 766, "shift_cm⁻¹": -8.8}], "by_method_cm⁻¹": {"r²SCAN": 774, "HSE06": 781, "PBEsol": 751}, "methods'_range_as_%_of_their_mean": 3.9}, {"r²SCAN_wavenumber_cm⁻¹": 758, "degeneracy": 1, "lies": "in the gap between the host's phonon bands, from 681 to 877 cm⁻¹", "shares_of_its_kinetic_energy": {"Si#1": 0.23, "Si#11": 0.15, "O#6": 0.14, "O#3": 0.11, "Si#12": 0.08, "O#5": 0.06, "O#4": 0.02}, "moves_for_a_longest_of_1": {"Si#1": "0.78 0.56 0.13", "O#2": "-0.29 0.14 -0.05", "O#3": "-0.09 -0.70 0.53", "O#4": "-0.22 -0.30 0.06", "O#5": "-0.38 0.54 -0.09", "O#6": "0.34 -0.51 0.79", "O#7": "0.03 -0.15 0.04", "Si#8": "0.11 0.01 0.05", "Si#9": "0.02 0.18 0.11", "Si#10": "-0.04 0.01 0.03", "Si#11": "-0.56 -0.03 -0.54", "Si#12": "-0.03 -0.14 -0.56", "O#13": "-0.02 -0.02 0.07", "O#14": "0.08 -0.03 -0.09"}, "changes_of_bonds_with_those_moves": {"Si#1–O#4": -0.32, "Si#1–O#5": -0.8, "Si#1–O#6": 1.19, "Si#1–O#7": -0.11, "O#2–O#3": -0.15, "O#2–Si#8": 0.42}, "direction_of_Si#1's_move": "82° from the c axis", "isotopes_in_r²SCAN": [{"change": "³⁰Si in place of ²⁸Si at Si#1", "wavenumber_cm⁻¹": 751, "shift_cm⁻¹": -6.1}]}, {"r²SCAN_wavenumber_cm⁻¹": 745, "degeneracy": 1, "lies": "in the gap between the host's phonon bands, from 681 to 877 cm⁻¹", "shares_of_its_kinetic_energy": {"Si#1": 0.26, "O#7": 0.17, "Si#10": 0.16, "Si#9": 0.06, "O#6": 0.06, "O#4": 0.04, "O#3": 0.03, "Si#11": 0.03, "O#5": 0.02}, "moves_for_a_longest_of_1": {"Si#1": "0.48 -0.82 0.07", "O#2": "-0.15 0.05 -0.08", "O#3": "-0.08 -0.31 0.26", "O#4": "-0.31 -0.36 -0.05", "O#5": "-0.18 0.25 -0.17", "O#6": "-0.05 0.43 -0.42", "O#7": "0.27 0.64 -0.72", "Si#8": "0.09 -0.01 0.04", "Si#9": "0.00 0.36 0.29", "Si#10": "-0.50 0.01 0.54", "Si#11": "0.19 0.00 0.25", "Si#12": "0.02 0.01 -0.16", "O#14": "0.08 -0.01 -0.07"}, "changes_of_bonds_with_those_moves": {"Si#1–O#4": -0.42, "Si#1–O#5": -0.38, "Si#1–O#6": -0.7, "Si#1–O#7": 1.38, "O#2–Si#8": 0.27}, "direction_of_Si#1's_move": "86° from the c axis", "isotopes_in_r²SCAN": [{"change": "³⁰Si in place of ²⁸Si at Si#1", "wavenumber_cm⁻¹": 738, "shift_cm⁻¹": -6.6}]}, {"r²SCAN_wavenumber_cm⁻¹": 704, "degeneracy": 1, "lies": "in the gap between the host's phonon bands, from 681 to 877 cm⁻¹, but so near them that the longest longitudinal optical waves, which the cell lacks, may reach it", "shares_of_its_kinetic_energy": {"O#2": 0.39, "Si#8": 0.3, "O#3": 0.16}, "moves_for_a_longest_of_1": {"Si#1": "-0.03 0.01 -0.06", "O#2": "-0.41 -0.22 -0.89", "O#3": "-0.33 0.42 0.37", "O#5": "0.01 -0.03 -0.04", "O#7": "0.01 -0.03 0.07", "Si#8": "0.55 -0.03 0.37", "Si#12": "-0.01 -0.09 0.10"}, "changes_of_bonds_with_those_moves": {"O#2–O#3": 1.03, "O#2–Si#8": 1.3}, "direction_of_O#2's_move": "27° from the c axis", "isotopes_in_r²SCAN": [{"change": "¹⁸O in place of ¹⁶O at O#2", "no_value": "It then mixes with other modes, or no longer counts as local."}]}], "light_atoms_in_r²SCAN": [{"atom": "Si#1", "neighbours_Å": {"O#4": 1.594, "O#5": 1.603, "O#6": 1.659, "O#7": 1.675}, "principal_axes": [{"axis": "-0.04 0.38 0.92", "force_constant_eV/Å²": 56.4, "own_wavenumber_cm⁻¹": 740, "quartiles_cm⁻¹": [350, 760, 1000]}, {"axis": "0.99 0.11 0.00", "force_constant_eV/Å²": 44.0, "own_wavenumber_cm⁻¹": 654, "quartiles_cm⁻¹": [300, 560, 770]}, {"axis": "-0.10 0.92 -0.38", "force_constant_eV/Å²": 33.1, "own_wavenumber_cm⁻¹": 567, "quartiles_cm⁻¹": [210, 520, 740]}]}, {"atom": "O#2", "neighbours_Å": {"O#3": 1.489, "Si#8": 1.705}, "angle_between_them_°": 115, "principal_axes": [{"axis": "-0.93 0.35 0.11", "force_constant_eV/Å²": 30.0, "own_wavenumber_cm⁻¹": 714, "quartiles_cm⁻¹": [410, 880, 890]}, {"axis": "0.22 0.27 0.94", "force_constant_eV/Å²": 16.8, "own_wavenumber_cm⁻¹": 534, "quartiles_cm⁻¹": [290, 510, 700]}, {"axis": "0.29 0.90 -0.33", "force_constant_eV/Å²": 5.46, "own_wavenumber_cm⁻¹": 305, "quartiles_cm⁻¹": [220, 290, 360]}]}], "bonds_by_method_Å": {"mean from Si#1 to O#4 and O#5": {"r²SCAN": 1.599, "HSE06": 1.597, "PBEsol": 1.607}, "O#2–O#3": {"r²SCAN": 1.489, "HSE06": 1.449, "PBEsol": 1.478}}, "host_crystal": {"primitive_cell_Å": ["3.2906 3.2906 2.9854", "-3.2906 -3.2906 2.9854", "3.2906 -3.2906 -2.9854"], "supercell_matrices": {"96 sites": [[-2, 0, 0], [0, 0, -2], [-2, -2, -2]]}}, "run_times": ["r²SCAN relaxation, force constants and local modes, in VASP, in the small cell (95 atoms): 12,650 s on 32 vCPUs (AMD EPYC).", "another method's or cell's relaxation and displacements, in VASP, with no result as it passed its time limit: 43,204 s on 32 vCPUs (AMD EPYC).", "HSE06 relaxation and displacements, in VASP, in the small cell, begun again by direct minimisation as density mixing had failed (95 atoms): 29,348 s on 60 vCPUs (Intel Xeon).", "PBEsol relaxation and displacements, in VASP, in the small cell (95 atoms): 1,799 s on 16 vCPUs (AMD EPYC).", "RPBE relaxation and displacements, in VASP, in the small cell (95 atoms): 3,159 s on 16 vCPUs (Intel Xeon).", "r²SCAN single point at another spin, in VASP, in the small cell, 2 runs (95 atoms): 312 to 493 s each on 16 vCPUs (AMD EPYC)."]}